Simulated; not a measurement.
{"material": "amorphous Al₃O₃N", "defect": "F in place of N", "method": "These results are calculated by density functional theory, in the hybrid HSE06 unless a key names another functional. The film is modelled by 6 periodic cells, with no surface, which were chosen from 12 for a low energy and a wide gap. First the learned potential PET-MAD-S 1.6 quenched them from the melt at about 60 K/ps, with springs to keep hot anions from pairing. r²SCAN then aged each by keeping whichever of over 100 local disturbances lowered it, and r²SCAN+rVV10 relaxed it to zero stress. Plain r²SCAN then relaxed its atoms once more. Each site is a random N atom of a cell. The film only relaxes about the defect, and isn't melted or annealed with it, so an impurity that was there during growth may be bonded otherwise. Our plane-wave PAW DFT code relaxed each charge at fixed volume and spin, first in r²SCAN (500 eV) from distorted starts and from the neighbouring charges' structures, and then in HSE06 (450 eV) from the best of those, at the k-point (¼, ¼, ¼), with Γ too for the band edges. Spin–orbit coupling and zero-point motion are left out. Charged cells have Kumagai and Oba's correction, and vertical levels that of Gake et al., both in our own code, with the film's dielectric constants from perturbation theory in r²SCAN, at Γ in one to three of its cells.", "known_error": "In our tests, mostly on vacancies, H and main-group guests in oxides and nitrides, a site's thermodynamic level in HSE06 moved by 0.05 eV in VASP at the same structures (root mean square), by 0.2 in a cell four times as large, and by 0.2 with 60% more starts, which moved a mean of six sites by 0.1. Most hardly moved, and a few by 1 eV or more. Those starts moved HSE06's vertical levels by 0.4 eV, and formation energies in both HSE06 and r²SCAN by 0.2, apart from two sites in Si₃N₄. Where we compared them, HSE06's gaps of such cells lay from about 1.5 eV under measured ones (SiO₂ and AlN) to about 1 over (Nb₂O₅), so whether a level near an edge is in a real film's gap isn't settled.", "check_against_measurements": "We found no measured level of an identified defect in an amorphous nitride. In HSE06, eleven vertical levels in amorphous oxides were 0.9 eV from measured absorption, photoemission and detrapping energies (root mean square), which misses our bar of 0.6, though an absorption also has the attraction that these leave out. The error in a change was 1.2 eV, against 2.1 for predicting none. HSE06's thermodynamic levels in two silicate glasses failed against redox potentials in melts: under 80% of pairs were in order, and changes were worse than predicting none. A melt compensates each charge and these cells don't, and the errors follow the defect's charge, by about 1 eV for each unit.", "definitions": "A level is the Fermi level at which two relaxed charges are equal in energy, whatever barrier lies between them. A vertical level keeps the atoms of its first charge, and has no attraction between electron and hole. Each method's edges are its own highest filled and lowest empty levels of the same cell with nothing added. They can be tail states, and they and the film's own traps can lie on the miscoordinated atoms that a fast quench leaves. U is the level at which a charge gains an electron less that at which it loses one. It is given only at sites where every carrier is on or beside the defect, so its mean needn't be the difference of the mean levels. A carrier counts as spread if under about half of it lies in a sphere of 15 atoms' volume. So small a cell can't hold a shallow, hydrogen-like state. A state with no unpaired electron is spin-restricted. Each method has its own state of each charge, which is the lowest that it found, except that one with a spread carrier has to be 0.7 eV lower to count, and one with a carrier trapped elsewhere 0.5 eV. Charges that weren't tried can be lower, as the film itself can trap further carriers. A bond is any contact within 0.45 Å of the covalent radii's sum that no third atom bridges at over 80°. Formation energies have the Fermi level at the method's own valence edge, and exchange atoms with F₂ molecules and N₂ molecules. They leave out what the glass itself gained, where undoing the defect shows a gain. An atom's spin or share is that in its Voronoi cell.", "charges_tried": ["+2", "+1", "0", "−1"], "site": "6 of 6", "place_angstrom": [4.31, 8.11, 1.16], "bonds_of_the_N_that_was_there_in_r2scan": "Al at 1.92, Al at 1.93, Al at 1.93, Al at 1.93 Å", "the_host_cells_atoms_by_number_of_bonds_in_r2scan": {"Al": {"4": 30, "5": 16, "6": 2}, "N": {"3": 3, "4": 13}, "O": {"3": 41, "4": 7}}, "structure_before_relaxing_made_from_the_r2scan_host": {"lattice_angstrom": [[10.571, -0.073, -0.04], [-0.075, 10.86, 0.079], [-0.041, 0.079, 10.579]], "positions_angstrom": {"Al1": [8.94, 5.71, 9.36], "Al2": [2.01, 1.91, 4.9], "Al3": [0.2, 10.23, 4.51], "Al4": [6.07, 4.54, 8.64], "Al5": [5.34, 1.67, 9.8], "Al6": [-0.13, 4.74, 6.77], "Al7": [8.74, 5.24, 4.25], "Al8": [7.99, 3.13, 10.71], "Al9": [10.03, 6.71, 1.65], "Al10": [9.63, 2.26, 4.95], "Al11": [1.57, 8.31, 3.0], "Al12": [0.08, 1.65, 10.36], "Al13": [0.91, 4.6, 4.06], "Al14": [5.03, 9.9, 1.09], "Al15": [8.02, 10.0, 6.24], "Al16": [2.28, 0.01, 1.42], "Al17": [7.71, 8.81, 0.85], "Al18": [6.19, 1.69, 6.81], "Al19": [2.73, 2.69, -0.15], "Al20": [0.58, 1.85, 7.75], "Al21": [6.01, 4.5, 5.49], "Al22": [3.66, 4.23, 3.68], "Al23": [4.29, 7.11, 2.81], "Al24": [0.39, 4.37, 10.06], "Al25": [3.97, 7.96, 8.19], "Al26": [6.89, 2.9, 3.47], "Al27": [0.96, 7.15, 8.51], "Al28": [0.68, 9.63, 7.32], "Al29": [5.46, 6.88, 0.22], "Al30": [6.91, 6.31, 2.73], "Al31": [8.07, 0.53, 8.9], "Al32": [3.58, 2.64, 7.57], "Al33": [5.37, 4.1, 1.15], "Al34": [3.34, 5.34, 9.46], "Al35": [7.77, 6.62, 6.83], "Al36": [6.03, 8.68, 5.1], "Al37": [4.52, 1.37, 3.05], "Al38": [3.59, 10.78, 6.03], "Al39": [0.26, 7.02, 5.55], "Al40": [7.05, 8.45, 8.53], "Al41": [7.52, 11.0, 3.33], "Al42": [3.05, -0.09, 9.0], "Al43": [10.13, 9.89, 1.95], "Al44": [3.09, 5.43, 6.42], "Al45": [9.74, 9.33, 10.04], "Al46": [2.92, 8.38, 5.62], "Al47": [2.58, 8.2, 10.83], "Al48": [1.9, 5.64, 1.59], "N49": [0.14, 8.69, 8.81], "N50": [0.01, 5.43, 8.49], "N51": [9.47, 8.42, 1.13], "N52": [7.45, 0.49, 7.2], "N53": [2.71, 7.12, 9.28], "N54": [7.9, 9.62, 9.66], "N55": [7.01, 4.77, 4.01], "N56": [1.32, 5.42, 5.65], "N57": [7.09, 8.33, 6.63], "N58": [5.13, 5.26, 10.09], "N59": [9.25, 6.0, 5.9], "N60": [1.43, 7.4, 1.42], "N61": [3.48, 4.44, 7.88], "N62": [2.2, 4.49, 0.18], "N63": [1.21, 10.09, 2.79], "O64": [1.08, 2.79, 9.23], "O65": [9.74, 1.16, 8.77], "O66": [9.87, 5.59, 0.27], "O67": [1.92, 9.99, 5.71], "O68": [6.73, 9.95, 1.81], "O69": [4.72, 3.17, 2.85], "O70": [8.3, 1.82, 3.95], "O71": [3.13, 5.62, 2.83], "O72": [9.85, 9.91, 6.1], "O73": [6.52, 5.28, 7.01], "O74": [3.47, 1.07, 4.45], "O75": [7.2, 1.65, 10.07], "O76": [4.47, 1.2, 6.82], "O77": [6.24, 2.77, 5.45], "O78": [7.74, 4.36, 9.42], "O79": [10.08, 2.88, 6.63], "O80": [7.02, 7.21, 0.99], "O81": [1.45, 0.26, 8.03], "O82": [3.75, 7.12, 6.61], "O83": [4.87, 10.8, 10.08], "O84": [4.46, 9.4, 5.41], "O85": [5.84, 7.48, 3.78], "O86": [4.27, 4.78, 5.21], "O87": [4.53, 2.68, 0.38], "O88": [7.04, 3.47, 1.54], "O89": [7.08, 10.03, 4.72], "O90": [3.51, 9.62, 7.82], "O91": [3.01, 7.87, 3.92], "O92": [5.48, 7.89, 9.13], "O93": [0.49, 5.39, 2.6], "O94": [2.13, 3.34, 3.87], "O95": [10.22, -0.06, 0.38], "O96": [9.8, 2.95, 0.26], "O97": [0.29, 8.17, 4.24], "O98": [2.08, 2.31, 6.61], "O99": [2.36, 9.97, 10.57], "O100": [8.01, 6.91, 8.58], "O101": [8.71, 6.39, 2.9], "O102": [9.22, 10.39, 3.33], "O103": [3.4, 1.7, 9.1], "O104": [0.41, 1.23, 4.7], "O105": [5.68, 2.77, 8.27], "O106": [5.38, 5.71, 2.01], "O107": [9.87, 3.87, 4.27], "O108": [1.27, 7.86, 6.74], "O109": [6.21, 1.24, 3.05], "O110": [3.98, 0.13, 1.93], "O111": [1.74, 1.57, 0.8], "F112": [4.31, 8.11, 1.16]}}, "gap_in_hse06_ev": 3.96, "gap_in_r2scan_ev": 3.12, "levels": [{"charges": "+2/+1", "above_valence_edge_in_hse06_ev": 3.53, "below_conduction_edge_in_hse06_ev": 0.43, "above_valence_edge_in_r2scan_ev": 2.84, "notes_on_hse06": ["Here the spin changes on the atoms beside the F, and hardly on the F itself."]}, {"charges": "+1/0", "above_valence_edge_in_hse06_ev": 2.55, "below_conduction_edge_in_hse06_ev": 1.41, "above_valence_edge_in_r2scan_ev": 2.05, "notes_on_hse06": ["Here the spin changes on the atoms beside the F, and hardly on the F itself."]}, {"charges": "0/−1", "above_valence_edge_in_hse06_ev": 4.2, "below_conduction_edge_in_hse06_ev": -0.24, "above_valence_edge_in_r2scan_ev": 3.5, "notes_on_hse06": ["Here it lies above the conduction edge, so charge −1 is at best metastable.", "Here a carrier lies mainly on the film's atoms beyond the defect's first neighbours at charge −1, in a trap that the film has anyway or that the defect made."]}, {"charges": "+2/0", "above_valence_edge_in_hse06_ev": 3.04, "below_conduction_edge_in_hse06_ev": 0.92, "above_valence_edge_in_r2scan_ev": 2.45}], "u_by_charge_in_hse06_ev": {"+1": -0.98}, "states_in_hse06": [{"charge": "+2", "unpaired_electrons": 0, "lowest_of_the_charges_tried_at_fermi_levels": "below 3.04 eV", "formation_energy_in_hse06_ev": -6.41, "formation_energy_in_r2scan_ev": -5.0, "correction_included_in_hse06_ev": 0.71, "bonds_of_the_added_F": "Al at 1.85, Al at 1.85 Å", "unpaired_electrons_tried_in_either_method": [0], "starts": {"HSE06": 1, "r²SCAN": 11}, "largest_force_ev_per_angstrom": 0.041, "relaxed_positions_of_atoms_that_moved_over_0.15_angstrom": {"Al14": [5.57, 10.92, 1.4], "Al23": [4.33, 6.91, 2.9], "Al27": [0.9, 7.0, 8.44], "Al37": [4.5, 1.37, 3.3], "Al38": [3.59, 10.73, 6.2], "Al46": [3.02, 8.41, 5.44], "Al47": [1.81, 8.33, 10.4], "N49": [0.42, 8.67, 9.13], "O67": [1.96, 9.86, 5.79], "O68": [7.01, 10.04, 1.88], "O69": [4.79, 3.12, 2.99], "O74": [3.43, 1.02, 4.61], "O82": [3.62, 7.19, 6.59], "O83": [5.11, 11.0, 10.32], "O91": [3.09, 7.87, 3.78], "O108": [0.97, 7.8, 6.85], "O109": [6.2, 1.15, 2.83], "O110": [4.03, 0.22, 2.08], "F112": [4.3, 7.73, 1.24]}}, {"charge": "+1", "unpaired_electrons": 1, "carriers": "on or beside the defect", "formation_energy_in_hse06_ev": -2.87, "formation_energy_in_r2scan_ev": -2.15, "correction_included_in_hse06_ev": 0.19, "bonds_of_the_added_F": "Al at 1.78, Al at 1.99 Å", "atoms_with_most_spin": [{"atom": "Al29", "spin": 0.35, "from_the_added_atom_angstrom": 2.7, "bonds": "O at 1.77, N at 1.82, O at 1.90, O at 2.15 Å"}, {"atom": "Al23", "spin": 0.13, "from_the_added_atom_angstrom": 2.0, "bonds": "O at 1.82, O at 1.86, O at 1.87, O at 1.91, F at 1.99 Å"}, {"atom": "F112", "spin": 0.11}], "other_minima": [{"uncorrected_energy_over_this_in_hse06_ev": -0.31, "unpaired_electrons": 1, "carriers": "some trapped elsewhere in the film"}], "unpaired_electrons_tried_in_either_method": [1], "starts": {"HSE06": 2, "r²SCAN": 20}, "largest_force_ev_per_angstrom": 0.025, "relaxed_positions_of_atoms_that_moved_over_0.15_angstrom": {"Al14": [5.2, 10.32, 1.24], "Al27": [0.89, 7.0, 8.42], "Al37": [4.5, 1.42, 3.21], "Al46": [3.03, 8.41, 5.45], "Al47": [1.82, 8.34, 10.37], "N49": [0.41, 8.67, 9.12], "O68": [6.88, 10.11, 1.8], "O80": [6.86, 7.32, 1.02], "O108": [0.99, 7.82, 6.83], "O110": [3.96, 0.33, 1.97], "F112": [4.58, 8.73, 1.76]}}, {"charge": "0", "unpaired_electrons": 0, "carriers": "on or beside the defect", "lowest_of_the_charges_tried_at_fermi_levels": "above 3.04 eV", "formation_energy_in_hse06_ev": -0.32, "formation_energy_in_r2scan_ev": -0.11, "bonds_of_the_added_F": "Al at 1.77, Al at 1.82 Å", "shortest_new_or_shortened_unbridged_contacts_between_the_films_cations": ["Al23–Al29 at 2.57 Å"], "other_minima": [{"uncorrected_energy_over_this_in_hse06_ev": -0.23, "unpaired_electrons": 0, "carriers": "some trapped elsewhere in the film"}], "unpaired_electrons_tried_in_either_method": [0, 2], "starts": {"HSE06": 3, "r²SCAN": 35}, "largest_force_ev_per_angstrom": 0.026, "relaxed_positions_of_atoms_that_moved_over_0.15_angstrom": {"Al2": [2.07, 1.98, 5.03], "Al4": [5.91, 4.59, 8.59], "Al7": [8.87, 5.14, 4.12], "Al13": [1.22, 4.66, 3.9], "Al14": [5.46, 10.78, 1.6], "Al22": [3.95, 4.47, 3.57], "Al23": [4.5, 7.55, 2.54], "Al27": [0.85, 7.0, 8.45], "Al29": [5.24, 7.04, 0.13], "Al30": [6.83, 6.19, 2.86], "Al37": [4.44, 1.46, 3.38], "Al38": [3.6, 10.7, 6.23], "Al41": [7.68, 11.02, 3.38], "Al42": [2.9, -0.02, 9.01], "Al46": [3.09, 8.4, 5.34], "Al47": [1.85, 8.35, 10.4], "N49": [0.43, 8.69, 9.15], "N50": [-0.06, 5.33, 8.41], "N55": [7.12, 4.67, 4.05], "N61": [3.68, 4.5, 7.88], "O67": [1.98, 9.79, 5.78], "O68": [7.18, 10.19, 1.82], "O69": [4.93, 3.12, 3.11], "O71": [2.71, 5.48, 3.0], "O74": [3.44, 0.95, 4.7], "O80": [6.74, 7.3, 1.11], "O82": [3.59, 7.2, 6.55], "O83": [5.13, 10.99, 10.47], "O86": [4.39, 4.91, 5.2], "O87": [4.51, 2.83, 0.39], "O91": [3.12, 7.92, 3.68], "O93": [0.36, 5.42, 2.52], "O94": [2.37, 3.29, 3.94], "O102": [9.36, 10.39, 3.48], "O106": [5.18, 5.48, 2.36], "O107": [10.11, 3.84, 4.22], "O108": [0.87, 7.79, 6.88], "O109": [6.13, 1.05, 2.98], "O110": [3.87, 0.63, 2.0], "F112": [4.87, 9.33, 2.43]}}, {"charge": "−1", "unpaired_electrons": 1, "carriers": "some trapped elsewhere in the film", "formation_energy_in_hse06_ev": 3.88, "formation_energy_in_r2scan_ev": 3.4, "correction_included_in_hse06_ev": 0.43, "bonds_of_the_added_F": "Al at 1.79, Al at 1.95 Å", "shortest_new_or_shortened_unbridged_contacts_between_the_films_cations": ["Al30–Al33 at 2.72 Å"], "atoms_with_most_spin": [{"atom": "Al10", "spin": 0.42, "from_the_added_atom_angstrom": 6.4, "bonds": "O at 1.84, O at 1.84, O at 1.85, O at 1.97 Å"}, {"atom": "Al15", "spin": 0.12, "from_the_added_atom_angstrom": 4.9, "bonds": "O at 1.81, N at 1.84, O at 1.84, N at 2.04 Å"}], "trapped_pairs": [{"what": "a pair of electrons", "mainly_on": [{"atom": "Al33", "share": 0.26, "from_the_added_atom_angstrom": 5.2, "bonds": "O at 1.85, O at 1.86, N at 1.92, Al at 2.72 Å"}, {"atom": "Al30", "share": 0.23, "from_the_added_atom_angstrom": 3.7, "bonds": "O at 1.86, O at 1.93, N at 1.99, O at 2.07, Al at 2.72 Å"}]}], "other_minima": [{"uncorrected_energy_over_this_in_hse06_ev": 0.29, "unpaired_electrons": 1}], "unpaired_electrons_tried_in_either_method": [1], "starts": {"HSE06": 2, "r²SCAN": 32}, "largest_force_ev_per_angstrom": 0.011, "relaxed_positions_of_atoms_that_moved_over_0.15_angstrom": {"Al5": [5.4, 1.76, 9.91], "Al10": [9.46, 2.1, 4.97], "Al14": [5.42, 10.68, 1.62], "Al18": [6.17, 1.59, 6.93], "Al23": [4.32, 7.39, 2.74], "Al26": [6.83, 2.92, 3.21], "Al29": [5.46, 7.01, -0.02], "Al30": [6.8, 6.12, 2.65], "Al33": [5.51, 4.36, 1.04], "Al37": [4.44, 1.45, 3.31], "Al38": [3.58, 10.71, 6.17], "Al40": [7.08, 8.6, 8.39], "Al42": [2.83, -0.07, 9.0], "Al47": [2.44, 8.15, 10.71], "N49": [0.33, 8.7, 8.94], "N52": [7.26, 0.24, 7.37], "N58": [5.18, 5.38, 9.97], "O68": [7.17, 10.17, 1.82], "O69": [4.87, 3.14, 3.11], "O70": [8.26, 1.89, 3.59], "O71": [3.41, 5.66, 2.7], "O74": [3.43, 1.02, 4.64], "O77": [6.27, 2.66, 5.58], "O80": [6.79, 7.4, 1.03], "O83": [5.17, 10.97, 10.5], "O87": [4.56, 2.9, 0.38], "O92": [5.47, 8.05, 9.01], "O101": [8.65, 6.23, 2.79], "O102": [9.31, 10.37, 3.45], "O106": [4.06, 7.56, 0.94], "O109": [6.08, 1.04, 2.91], "O110": [3.84, 0.57, 1.97], "F112": [4.83, 9.25, 2.53]}}]}